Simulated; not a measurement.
{"material": "amorphous SiO₂/largely crystalline HfO₂ with an oxide layer of 75% Ho and 25% Gd", "family": "dipole layers between amorphous silica and largely crystalline hafnia", "design": {"dopant": "Ho", "codopant": "Gd", "share": 25}, "added_cations_1e14_per_cm2": {"Gd": 1.81, "Ho": 5.44}, "method": "Learned potentials made this structure. NEP89 quenched the two films, and PET-MAD relaxed them, and then, with every mass set to 25 u, melted the middle of the stack at 5000 K, held it at 3200 K for 4.5 ps, cooled it to 1400 K in 9 ps and then to 100 K, and relaxed it. r²SCAN in VASP at 420 eV (PAW, Γ point, dipole correction) then relaxed it for up to 12 steps, towards 0.12 eV/Å. Atoms tagged 0 stayed where the potentials put them, and those tagged 2 moved as one body. A threshold shift is the vacuum step of a blank, which is the same stack with a layer of HfO₂, less this stack's. The learned potential is poor for open 4f shells, so it melted Y in place of Gd, and only the DFT relaxation tells the two apart. There Gd is trivalent, with its 4f electrons held in the core, so their levels are left out of the gap. The learned potential is poor for open 4f shells, so it melted Y in place of Ho, and only the DFT relaxation tells the two apart. There Ho is trivalent, with its 4f electrons held in the core, so their levels are left out of the gap. Our DFT code has no PAW file of Eu, Gd or Yb with 4f in the core, so VASP calculated these cells. The undoped ones are our DFT code's.", "check_against_measurements": "This method missed its check: for six elements, differences between mean shifts were 0.32 V off, where 0.25 was allowed and predicting no change gives 0.44. That supports a large change's direction, and not its size. The other quantities are unchecked. Measured with Gd alone, in other stacks: about −0.35 V from a cap of unknown dose, though +0.11 V without the gate's silicon overlayer (Caraveo-Frescas et al., Applied Physics Letters, 2012). No measured shift was compared for Ho.", "limits": "There is no silicon channel, gate metal or fixed charge, and the layer was put at the interface by hand. The potentials have no explicit long-range electrostatics. PET-MAD's energies favour large dipoles more than r²SCAN's do, so it probably exaggerates differences between layers. The slab's free faces can set its gap. The melt's height is fixed by an assumed volume for each oxide, which the added thickness mostly repeats.", "note": "This is one small glass. Its step scatters from glass to glass by 0.6 to 1.2 V, depending on the layer, so only the mean of many is a prediction. A state's shares are of its weight inside VASP's PAW spheres, and another division would give other shares.", "caution": "Some of these results are doubtful; see the notes after them.", "zero_of_the_shifts": "The blank only adds HfO₂ to HfO₂, which should shift nothing, yet its vacuum step lies 0.26 ± 0.05 V from that of the stack with no layer, for an unknown cause. So the zero of these shifts is unsure by about that much, and those from the blank were mostly more negative than the measured ones. This layer's mean shift is negative from the blank and positive from the stack with no layer, so the calculation doesn't show which way it moves a threshold.", "threshold_shift_of_all_cells_V": {"mean": -0.245, "standard_error": 0.076, "cells": 127, "mean_from_the_stack_with_no_layer": 0.015}, "r2SCAN": {"vacuum_step_hafnia_less_silica_eV": -0.933, "slab_gap_eV": 4.461, "highest_filled_state_shares": {"O": 0.95, "Si": 0.0, "Hf": 0.05, "Gd": 0.0, "Ho": 0.0}, "lowest_empty_state_shares": {"O": 0.12, "Si": 0.0, "Hf": 0.81, "Gd": 0.0, "Ho": 0.06}, "threshold_shift_V": -0.995, "largest_force_left_eV_per_angstrom": 0.197, "dopants": {"Gd": {"effective_coordination_number": 4.87, "oxygen_bond_angstrom": 2.256, "share_of_its_oxygens_on_Si": 0.55, "share_of_its_oxygens_on_Hf": 0.64}, "Ho": {"effective_coordination_number": 5.44, "oxygen_bond_angstrom": 2.255, "share_of_its_oxygens_on_Si": 0.39, "share_of_its_oxygens_on_Hf": 0.75}}, "Si_O_Si_bridges": 41, "oxygens_on_one_Si": 14, "O_O_bonds": 0}, "structure_from_the_learned_potentials": {"cell_angstrom": [10.5, 10.5, 29.0], "elements": "O O O O Si O O Si Si Si O O Si O O O O Si Si O O O O O Si Si O Si O O O O O Si Si Si O Si Si Si Si O O O O O O Si O O O O O O O O O O Si Si Si O O Si O O Si O O O Si O O O O O Hf O O Hf O O O O Hf O O O O O O O Hf O Hf O Hf O O Hf O O Hf Hf Hf Hf O Hf Hf O O Hf O O Hf O O O O O O Hf Hf O Hf O O O O O Hf Hf Hf O O Hf O Hf O O Hf O O O O Gd O Ho Ho Ho O O O O O O O O Ho Ho O Ho Gd O", "tags": "10110100000110001001000101100101011111111000110110010101111011101001000121111222212212211111221112221112111221121212212121112112121222221221122211111111111111111111", "positions_angstrom": [[2.283, 6.064, 10.464], [8.428, 9.501, 7.391], [1.192, 2.393, 9.641], [0.384, 5.733, 13.226], [6.46, 1.243, 5.915], [9.096, 9.056, 12.119], [7.334, 5.438, 5.632], [0.918, 10.482, 6.429], [5.293, 10.36, 8.159], [8.407, 6.592, 6.09], [3.147, 2.494, 5.998], [8.965, 4.119, 12.257], [7.828, 8.389, 11.356], [2.041, 4.934, 5.968], [6.105, 4.55, 7.881], [6.341, 0.931, 7.507], [5.15, 0.026, 9.74], [0.314, 2.493, 8.242], [7.405, 8.448, 8.087], [2.237, 9.816, 10.014], [0.814, 1.424, 7.151], [8.409, 8.034, 5.26], [5.873, 8.886, 7.698], [4.74, 5.522, 9.827], [0.693, 5.272, 6.836], [6.309, 0.324, 10.789], [5.985, 1.472, 11.901], [3.574, 0.929, 6.043], [9.287, 2.164, 8.635], [5.196, 3.032, 10.075], [3.861, 0.274, 7.519], [3.864, 10.295, 12.224], [2.281, 0.068, 5.531], [0.866, 9.391, 9.253], [9.594, 4.418, 18.765], [10.362, 4.863, 11.968], [3.895, 2.962, 12.498], [0.922, 6.409, 9.667], [9.15, 1.108, 9.857], [7.802, 3.752, 13.33], [2.978, 9.202, 11.378], [7.872, 6.982, 7.582], [10.147, 10.115, 5.48], [5.003, 0.852, 5.245], [6.628, 9.556, 11.735], [0.438, 7.932, 9.775], [0.218, 3.897, 7.5], [5.298, 2.968, 11.725], [1.425, 1.121, 12.236], [9.927, 5.966, 6.065], [1.153, 6.205, 8.063], [7.321, 7.016, 11.963], [7.592, 0.254, 5.254], [3.983, 8.018, 10.801], [3.555, 4.084, 8.008], [7.609, 0.768, 9.99], [4.126, 5.953, 12.38], [6.369, 3.971, 12.459], [0.781, 2.221, 11.236], [6.264, 4.364, 6.25], [3.829, 6.401, 10.84], [10.135, 10.363, 9.637], [10.311, 5.521, 10.473], [4.898, 4.13, 8.922], [9.699, 1.797, 11.227], [6.743, 2.852, 5.8], [3.355, 4.049, 6.383], [1.028, 3.677, 11.93], [0.94, 9.397, 7.633], [4.732, 4.597, 5.694], [8.635, 9.6, 5.782], [7.683, 8.458, 9.701], [4.469, 9.579, 21.94], [0.298, 9.897, 18.451], [10.195, 0.395, 15.532], [3.427, 6.311, 18.064], [7.104, 2.689, 19.155], [7.238, 0.832, 23.7], [1.94, 9.577, 21.734], [0.698, 2.579, 23.322], [7.237, 7.835, 23.711], [5.84, 7.953, 19.862], [7.237, 4.328, 23.706], [4.794, 4.333, 23.748], [1.254, 10.223, 16.544], [4.794, 7.827, 23.751], [4.473, 2.581, 21.935], [7.829, 0.894, 19.902], [6.138, 4.532, 18.52], [6.191, 8.336, 14.499], [8.525, 4.378, 20.074], [1.804, 8.658, 12.339], [5.942, 2.58, 23.328], [9.716, 9.578, 21.943], [3.128, 1.18, 13.567], [3.208, 4.302, 20.093], [3.164, 2.479, 19.171], [4.795, 0.832, 23.751], [7.188, 6.088, 21.751], [5.941, 9.579, 23.332], [0.659, 8.289, 16.403], [0.726, 4.494, 18.899], [1.575, 3.36, 16.341], [0.692, 6.08, 23.324], [7.062, 8.528, 16.308], [9.881, 7.982, 17.886], [1.959, 1.615, 17.531], [3.354, 7.829, 22.22], [5.937, 6.08, 23.332], [3.158, 7.857, 20.096], [8.685, 7.434, 16.045], [8.601, 7.831, 22.233], [4.736, 1.018, 14.762], [7.187, 9.581, 21.747], [1.824, 9.476, 19.621], [4.471, 6.081, 21.932], [10.05, 4.333, 23.753], [2.322, 2.789, 14.641], [1.991, 7.833, 23.698], [5.048, 1.958, 19.034], [9.717, 6.083, 21.939], [2.07, 5.971, 19.593], [7.231, 9.49, 19.598], [1.686, 5.233, 15.657], [3.357, 4.331, 22.216], [4.654, 5.228, 15.102], [7.828, 2.285, 14.006], [1.944, 2.582, 21.734], [8.275, 9.183, 17.895], [1.991, 4.326, 23.691], [4.764, 5.137, 17.073], [3.359, 0.83, 22.217], [8.605, 4.332, 22.231], [10.05, 0.831, 23.751], [9.72, 2.583, 21.939], [0.696, 9.577, 23.324], [8.512, 7.951, 20.075], [8.608, 0.831, 22.228], [1.99, 0.827, 23.688], [2.979, 9.438, 17.912], [4.452, 8.108, 18.446], [1.941, 6.086, 21.738], [10.048, 7.828, 23.755], [7.193, 2.585, 21.745], [10.142, 3.58, 15.849], [0.315, 9.822, 13.234], [9.017, 3.026, 18.16], [8.687, 1.88, 16.061], [5.21, 0.98, 16.91], [7.189, 6.21, 19.497], [2.14, 10.366, 14.713], [6.852, 2.211, 17.241], [5.772, 9.63, 17.917], [2.85, 0.7, 20.09], [9.173, 5.86, 18.079], [7.162, 0.008, 15.749], [5.836, 7.042, 17.256], [7.82, 4.998, 14.387], [6.073, 6.31, 13.555], [9.932, 5.716, 15.249], [0.779, 7.485, 19.311], [2.735, 4.813, 13.726], [6.355, 0.011, 13.791], [3.496, 3.598, 17.379]]}, "structure_after_r2SCAN": {"cell_angstrom": [10.5, 10.5, 29.0], "elements": "O O O O Si O O Si Si Si O O Si O O O O Si Si O O O O O Si Si O Si O O O O O Si Si Si O Si Si Si Si O O O O O O Si O O O O O O O O O O Si Si Si O O Si O O Si O O O Si O O O O O Hf O O Hf O O O O Hf O O O O O O O Hf O Hf O Hf O O Hf O O Hf Hf Hf Hf O Hf Hf O O Hf O O Hf O O O O O O Hf Hf O Hf O O O O O Hf Hf Hf O O Hf O Hf O O Hf O O O O Gd O Ho Ho Ho O O O O O O O O Ho Ho O Ho Gd O", "tags": "10110100000110001001000101100101011111111000110110010101111011101001000121111222212212211111221112221112111221121212212121112112121222221221122211111111111111111111", "positions_angstrom": [[2.202, 6.028, 10.45], [8.428, 9.501, 7.391], [1.162, 2.397, 9.649], [0.153, 5.725, 13.164], [6.46, 1.243, 5.915], [9.008, 8.814, 12.073], [7.334, 5.438, 5.632], [0.918, 10.482, 6.429], [5.293, 10.36, 8.159], [8.407, 6.592, 6.09], [3.147, 2.494, 5.998], [8.769, 4.123, 12.1], [7.7, 8.262, 11.32], [2.041, 4.934, 5.968], [6.105, 4.55, 7.881], [6.341, 0.931, 7.507], [5.111, 0.002, 9.732], [0.314, 2.493, 8.242], [7.405, 8.448, 8.087], [2.207, 9.791, 10.016], [0.814, 1.424, 7.151], [8.409, 8.034, 5.26], [5.873, 8.886, 7.698], [4.699, 5.506, 9.833], [0.693, 5.272, 6.836], [6.292, 0.312, 10.751], [5.871, 1.413, 11.861], [3.574, 0.929, 6.043], [9.287, 2.164, 8.635], [5.132, 2.985, 10.03], [3.861, 0.274, 7.519], [3.77, 10.218, 12.295], [2.281, 0.068, 5.531], [0.834, 9.38, 9.251], [9.271, 4.274, 18.476], [10.184, 4.856, 11.89], [3.711, 2.88, 12.382], [0.857, 6.399, 9.649], [9.108, 1.092, 9.827], [7.65, 3.711, 13.206], [2.903, 9.147, 11.387], [7.872, 6.982, 7.582], [10.147, 10.115, 5.48], [5.003, 0.852, 5.245], [6.605, 9.521, 11.659], [0.383, 7.923, 9.751], [0.218, 3.897, 7.5], [5.147, 2.885, 11.674], [1.313, 1.064, 12.155], [9.927, 5.966, 6.065], [1.153, 6.205, 8.063], [7.055, 6.943, 11.908], [7.592, 0.254, 5.254], [3.924, 7.977, 10.809], [3.555, 4.084, 8.008], [7.57, 0.75, 9.932], [3.955, 5.869, 12.358], [6.185, 3.916, 12.401], [0.684, 2.212, 11.218], [6.264, 4.364, 6.25], [3.746, 6.36, 10.826], [10.104, 10.351, 9.643], [10.213, 5.504, 10.394], [4.898, 4.13, 8.922], [9.606, 1.784, 11.207], [6.743, 2.852, 5.8], [3.355, 4.049, 6.383], [0.867, 3.673, 11.922], [0.94, 9.397, 7.633], [4.732, 4.597, 5.694], [8.635, 9.6, 5.782], [7.655, 8.405, 9.682], [4.083, 9.425, 21.643], [-0.025, 9.775, 18.232], [9.942, 0.286, 15.303], [3.128, 6.156, 17.84], [6.82, 2.528, 18.954], [6.852, 0.679, 23.403], [1.554, 9.424, 21.437], [0.312, 2.426, 23.025], [6.851, 7.681, 23.415], [5.493, 7.796, 19.636], [6.851, 4.174, 23.409], [4.408, 4.18, 23.452], [0.974, 10.141, 16.379], [4.408, 7.674, 23.454], [4.087, 2.428, 21.638], [7.524, 0.72, 19.694], [5.851, 4.337, 18.293], [5.729, 8.116, 14.432], [8.2, 4.261, 19.792], [1.713, 8.582, 12.304], [5.557, 2.426, 23.032], [9.33, 9.425, 21.646], [2.893, 1.214, 13.529], [2.848, 4.17, 19.829], [2.857, 2.33, 18.966], [4.41, 0.678, 23.454], [6.803, 5.934, 21.454], [5.555, 9.425, 23.035], [0.334, 8.218, 16.147], [0.413, 4.352, 18.59], [1.252, 3.292, 16.214], [0.306, 5.926, 23.028], [6.739, 8.398, 16.146], [9.558, 7.902, 17.633], [1.626, 1.508, 17.352], [2.969, 7.676, 21.923], [5.551, 5.927, 23.035], [2.811, 7.703, 19.827], [8.369, 7.352, 15.846], [8.216, 7.678, 21.936], [4.483, 1.113, 14.688], [6.801, 9.427, 21.45], [1.502, 9.314, 19.369], [4.086, 5.928, 21.635], [9.664, 4.18, 23.456], [2.029, 2.778, 14.5], [1.605, 7.679, 23.401], [4.751, 1.815, 18.835], [9.332, 5.929, 21.642], [1.73, 5.827, 19.311], [6.879, 9.344, 19.347], [1.41, 5.158, 15.57], [2.972, 4.177, 21.92], [4.386, 5.057, 14.956], [7.731, 2.261, 13.867], [1.558, 2.428, 21.437], [7.957, 9.097, 17.679], [1.605, 4.173, 23.394], [4.478, 4.969, 16.906], [2.974, 0.676, 21.92], [8.22, 4.178, 21.935], [9.665, 0.677, 23.454], [9.334, 2.43, 21.642], [0.31, 9.424, 23.027], [8.154, 7.795, 19.79], [8.222, 0.677, 21.932], [1.605, 0.674, 23.391], [2.652, 9.279, 17.666], [4.128, 7.941, 18.219], [1.556, 5.932, 21.441], [9.663, 7.674, 23.459], [6.807, 2.432, 21.448], [9.853, 3.484, 15.695], [0.13, 9.719, 13.176], [8.725, 2.844, 17.947], [8.424, 1.738, 15.845], [4.932, 0.856, 16.765], [6.851, 6.069, 19.21], [1.974, 10.334, 14.645], [6.612, 1.975, 17.073], [5.442, 9.459, 17.697], [2.536, 0.529, 19.82], [8.867, 5.713, 17.773], [6.824, -0.176, 15.532], [5.566, 6.85, 17.117], [7.64, 4.948, 14.272], [5.85, 6.147, 13.486], [9.656, 5.635, 15.156], [0.46, 7.341, 19.009], [2.476, 4.787, 13.651], [5.8, -0.295, 13.645], [3.208, 3.441, 17.203]]}, "notes_on_the_results": {"known_limit": "Where our DFT code holds a lanthanide's 4f shell in the core, it uses pslibrary's PAW files with an added f projector. That projector was set by agreement with VASP, so a repeat in VASP isn't wholly independent. "}, "run_times": ["melt and quench of 2 cells with the learned potential PET-MAD, 64 runs (164 atoms): 2,476 to 5,236 s each on 4 vCPUs (AMD EPYC, Intel Xeon).", "r²SCAN relaxation in VASP, 128 runs (164 atoms): 1,748 to 6,874 s each on 16 vCPUs (AMD EPYC, Intel Xeon).", "HSE06 single point in VASP, 4 runs (164 atoms): 1,313 to 2,103 s each on 16 vCPUs (AMD EPYC, Intel Xeon)."]}